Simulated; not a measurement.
{"formula": "La4IrZn", "space_group": "F-43m", "property": "Mössbauer parameters", "of": {"nucleus": "193Ir"}, "method": {"name": "r²SCAN", "program": "dft", "known_error": "These runs use's own PAW data, which differ from the ground state's."}, "notes": ["Spin–orbit coupling is left out, which can move the gradients at and beside Ir. In our tests it moved some heavy elements' by next to nothing, and Bi's in Bi₂Se₃ by over half."], "values": {"sites": {"Ir": {"isomer_shift_mm_per_s": 2.88, "quadrupole_splitting_mm_per_s": 4.09, "Vzz_1e21_V_per_m2": 26.5, "asymmetry": 0, "Vzz_axis": "along ⟨111⟩"}}}, "structure": {"cell": {"a": 14.117}, "sites": [["La", "16e", 0.0995, 0.0995, 0.0995], ["La", "24f", 0.3102, 0, 0], ["La", "24g", 0.5564, 0.25, 0.25], ["Ir", "16e", 0.8909, 0.8909, 0.8909], ["Zn", "16e", 0.3248, 0.3248, 0.3248]], "relaxed_in": "r²SCAN", "starting_structure": "a calculated one from the Alexandria database"}, "ground_state": {"method": "r²SCAN", "program": "dft", "energy_above_hull_meV_per_atom": 11, "magnetic_order": "none"}, "notes_on_the_results": {"notes": ["The parameters are for atoms at rest. Velocities are for the γ ray of 73 keV. The splitting has the sign of eQVzz, for the ground level's tabulated quadrupole moment Q of +751 mb (Stone, IAEA, INDC(NDS)-0833, 2021).", "By Löwdin's projections in the DFT code, Ir's d orbitals hold 8.04 electrons, and dxy + dx²−y² − (dxz + dyz)/2 − dz² is −0.04, with z along the axis of Vzz. These counts move charge from anions to cations, so they compare only between sites with like neighbours, and to about 0.03 electron. A positive imbalance makes Vzz more positive, but uneven p orbitals, which aren't counted, often outweigh it.", "The isomer shift is against Ir metal, from the density at the nucleus by a straight line that is fitted to the measured shifts of 7 sites. So few sites make the known error itself unsure, and five of them are complex ions, which we calculated in salts of our own choice."]}, "run_times": {"this_property": ["r²SCAN single point with electric field gradients (24 atoms, 7×7×7 k-mesh): 2.7 min on 4 vCPUs (Intel Xeon).", "r²SCAN single point with electric field gradients on a coarser k-mesh as a check (24 atoms, 5×5×5 k-mesh): 40 s on 4 vCPUs (Intel Xeon).", "r²SCAN single point (24 atoms, 5×5×5 k-mesh): 2.2 min on 4 vCPUs (Intel Xeon).", "Together these used 22 vCPU-minutes."]}}